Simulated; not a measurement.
{"formula": "MgAl2", "space_group": "I4_1/amd", "property": "barrier to an atom's migration", "of": {"atom": "Al", "mechanism": "vacancy", "path": "the easiest that leads in all three directions"}, "method": {"name": "r²SCAN in a supercell, on paths from nudged elastic bands in the learned potential PET-MAD", "program": "The DFT code, with UPET 0.3.1 and ASE 3.30 for the paths", "known_error": "For vacancies in eight pure metals in our tests, plain r²SCAN missed measured barriers by 0.12 eV on average."}, "notes": ["The barrier is the least energy, above the lowest form of one isolated vacancy, at which the hops that were found join into one network in three directions. The energy to make the vacancy, its binding to other defects, and zero-point motion are left out.", "The supercell has 108 atoms and repeats every 12.4 Å, with the crystal's lattice held. The vacancy is neutral, since the crystal is a metal.", "The potential's own figures, the neighbours at the saddle and the size corrections come from structures that the learned potential PET-MAD relaxed and DFT didn't. The potential was trained on r²SCAN.", "Each energy has its own size correction, for the strain between the defect and its periodic copies, which the potential finds in a cell of 216 atoms.", "An element's sites are numbered in the order in which the structure lists them.", "The search follows a limited number of forms and hops, and can miss a lower path.", "Fixed settings of the search for hops, unless a run says otherwise: BFGS relaxes the defect's forms to 0.015 eV/Å or for 150 steps, whichever comes first. Each hop is first relaxed halfway along, in up to 5 of the roomiest ways past the atoms in between. Only hops that may bear on a barrier, and a few more, get a band, by one of those ways. Another way gets one only if its middle lies below that band's top, so a lower way can be missed. A band starts with 5 to 9 images between its ends, and has springs of 1 eV/Å² and the improved tangent. FIRE moves it to 0.3 eV/Å or for 25 steps, and then, with its top image climbing and looser limits for the others, to 0.04 eV/Å or for 80 steps. A band that passes a resting place is split there. A top image that hasn't settled is then moved on its own, by BFGS. A hop is given up if its ends relax to other places, if over 0.12 eV/Å is left on its top image, or if an atom jumps over 2.2 Å between images. In a larger cell BFGS relaxes each form and saddle to 0.01 eV/Å or for 110 steps, with a saddle kept from moving along its unstable mode, or along its band if none is found. It counts as lost there if its fastest atom's distance to one of its 4 nearest neighbours changes by over 0.3 Å. Any band still running 120 minutes into the search is stopped, and so is any relaxation at 180 minutes.", "Fixed settings of the denser bands in PET-MAD: up to 12 hops that still have no saddle, and may decide the easiest path or the barrier that was asked for, get such bands from two starts, and keep the lower. Those have 7 to 35 images between their ends, whatever number the run has set, and springs of 5 eV/Å². FIRE moves them whole for up to 250 steps, and only then do their top images climb, by BFGS. They are given up 220 minutes into the search, and in this potential the search's other two limits on time are 180 minutes longer than usual.", "Fixed settings of DFT's correction of a hop: it takes up to 10 quasi-Newton steps, which start from the potential's force constants and move no atom over 0.2 Å. They end once the next is predicted to change the energy by under 0.02 eV, or 0.06 after the last that is allowed, and that change is added. A saddle whose first forces reach 0.15 eV/Å (rms) is also tested by a step off it, if any step is left.", "The remaining notes are on the crystal's structure and ground state.", "A real form can lie above another if it is made at high pressure or temperature. DFT can also misrank two forms, as r²SCAN puts rutile above anatase, and hcp Co above bcc."], "caution": "Some of these results are doubtful; see the notes after them.", "values": {"barrier_in_all_three_directions_eV": 1.1, "hops_calculated_in_DFT": [{"between": "Al2 and Al2", "length_Å": 2.99, "direction": "in the ac plane", "saddle_above_the_lowest_form_eV": 1.1}], "energy_above_the_lowest_form_eV": {"Al1": 0.0, "Al2": 0.09}, "neighbours_of_the_moving_atom": {"at_the_limiting_saddle": "4 Mg at 2.72 Å and 4 Al at 3.15 to 3.25 Å", "nearest_other_atom_there": "Mg at 3.73 Å", "nearest_Mg_there_had_they_not_moved": "2.53 to 2.58 Å", "nearest_Mg_when_it_is_on_its_lattice_site": "6 at 2.93 to 2.99 Å"}, "size_correction_in_the_barrier_eV": 0.01, "by_the_learned_potential_alone": {"barrier_in_all_three_directions_eV": 1.03, "energies_along_the_limiting_hop_without_size_correction_eV": [0.0, 0.31, 0.83, 1.03, 0.82, 0.31, 0.01], "limiting_hop_bows_by_Å": 0.0}}, "structure": {"origin_choice": 2, "cell": {"a": 4.142, "c": 24.957}, "sites": [["Mg", "8e", 0, 0.25, 0.2932], ["Al", "8e", 0, 0.25, 0.1255], ["Al", "8e", 0, 0.25, 0.7931]], "relaxed_in": "r²SCAN", "starting_structure": "a calculated one from the Materials Project"}, "ground_state": {"method": "r²SCAN", "program": "dft", "energy_above_hull_meV_per_atom": 35, "magnetic_order": "none"}, "notes_on_the_results": {"notes": ["As the potential relaxes it, without DFT, the vacancy is lowest at Al2. It is 0.05 eV higher at Al1.", "The potential's figures are counted from its own lowest form, which it puts 0.05 eV below the one that is lowest in r²SCAN.", "For the lowest vacancy, the limiting saddle and the other form, DFT's energy is that of a structure which the potential relaxed and DFT didn't, since DFT's forces on it were already small. The path also needs 2 other kinds of hop, with lower saddles, which this calculation left to the potential. Only hops between Al's own sites were tried, though in an alloy a path through another element's may be lower.", "On the potential's vacancy and saddle, r²SCAN found forces of 0.03 eV/Å (rms), for which the change from relaxing, under 0.02 eV, was only estimated.", "Of 10 candidate hops, the potential has a finished band for 6. With no correction for the cell's size, it has the limiting hop's top at 1.03 eV. The lowest hops that this calculation left to the potential are one from Al1 to Al2, of 2.90 Å in the bc plane, with its top at 0.57 eV; one from Al1 to Al2, of 2.92 Å in the ac plane, at 0.57 eV; one from Al1 to Al1, of 2.93 Å along ⟨110⟩, at 0.67 eV. Those with no finished band include one from Al2 to Al2, of 4.14 Å along a, whose roughly relaxed middle lies at 1.87 eV.", "The easiest path, which crosses the crystal in the ab plane, takes 0.63 eV, by a calculation that rests partly on structures which only the potential relaxed.", "In the supercell the potential has 0.57 eV for the saddle that limits its own easiest path, and on the same structures, with no atom moved, a second potential, PET-OMat, has 0.52 eV.", "The remaining notes are on the crystal's structure and ground state.", "The crystal lies 35 meV per atom above another structure of this formula, one from the Materials Project in space group P6_3/mmc."]}, "run_times": {"this_property": ["The learned potential PET-MAD, relaxations and nudged elastic bands for a vacancy's hops, then single points of the smaller cell in PET-OMat (107 atoms, at least 6 paths, minima and saddles relaxed again with 215 atoms): 4.5 min on 16 vCPUs (AMD EPYC).", "The learned potential PET-MAD, finite-difference Hessian to precondition DFT's steps, 3 runs (107 atoms): 2.8 to 3.7 min each on 4 vCPUs (AMD EPYC), summing to 9.3 min.", "r²SCAN single point, 3 runs (107 atoms, 32 k-points): 31 s to 2.2 min each on 16 vCPUs, summing to 3.9 min.", "Together these used 2.9 vCPU-hours."]}}